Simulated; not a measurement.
{"formula": "MnIr6In5", "space_group": "Cmmm", "property": "Mössbauer parameters", "of": {"nucleus": "193Ir"}, "method": {"name": "r²SCAN", "program": "dft", "known_error": "These runs use the DFT code's usual PAW data, as the ground state did."}, "notes": ["The hyperfine field rests on the calculated magnetic order, leaves out its orbital and dipolar parts, which can be as large, and isn't given as a value. It has hardly been tested at this nucleus, and may be several times off.", "Spin–orbit coupling is left out, which can move the gradients at and beside Ir and In. In our tests it moved some heavy elements' by next to nothing, and Bi's in Bi₂Se₃ by over half.", "The gradients are those of the magnetic state, whose order, uneven filling of the orbitals or slight distortion can give a site a gradient or an asymmetry that the structure's symmetry forbids.", "The remaining notes are on the crystal's structure and ground state.", "r²SCAN can give a metal moments that are too large, or that the real one lacks, and can choose the wrong order."], "structure": {"cell": {"a": 4.518, "b": 13.56, "c": 6.4}, "sites": [["Mn", "2a", 0, 0, 0], ["Ir", "4l", 0, 0.5, 0.2476], ["Ir", "8n", 0, 0.1654, 0.2466], ["In", "2d", 0, 0, 0.5], ["In", "4i", 0, 0.3363, 0], ["In", "4j", 0, 0.3328, 0.5]], "relaxed_in": "r²SCAN", "starting_structure": "a guess, made by putting other elements into a known structure and scaling its cell"}, "values": {"sites": {"Ir1": {"isomer_shift_mm_per_s": -1.48, "quadrupole_splitting_mm_per_s": 0.37, "Vzz_1e21_V_per_m2": 2.31, "asymmetry": 0.47, "Vzz_axis": "along b", "contact_hyperfine_field_T": null}, "Ir2": {"isomer_shift_mm_per_s": -1.59, "quadrupole_splitting_mm_per_s": -0.31, "Vzz_1e21_V_per_m2": -1.9, "asymmetry": 0.52, "Vzz_axis": "along its bonds to In and Mn", "contact_hyperfine_field_T": null}}, "mean_isomer_shift_mm_per_s": -1.55}, "ground_state": {"method": "r²SCAN", "program": "dft", "energy_above_hull_meV_per_atom": 77, "magnetic_order": "ferromagnetic"}, "notes_on_the_results": {"notes": ["The parameters are for atoms at rest. Velocities are for the γ ray of 73 keV. The splitting has the sign of eQVzz, for the ground level's tabulated quadrupole moment Q of +751 mb (Stone, IAEA, INDC(NDS)-0833, 2021). A site's number counts its element's sites in the structure's order.", "At Ir1 the calculation gives a contact hyperfine field of −54.8 T, counted as positive along the crystal's net spin moment.", "At Ir2 the calculation gives a contact hyperfine field of −32.4 T, counted as positive along the crystal's net spin moment.", "By Löwdin's projections in the DFT code, Ir1's d orbitals hold 8.26 electrons, and dxy + dx²−y² − (dxz + dyz)/2 − dz² is +0.01, with z along the axis of Vzz; Ir2's d orbitals hold 8.26 electrons, and dxy + dx²−y² − (dxz + dyz)/2 − dz² is −0.01, with z along the axis of Vzz. These counts move charge from anions to cations, so they compare only between sites with like neighbours, and to about 0.03 electron. A positive imbalance makes Vzz more positive, but uneven p orbitals, which aren't counted, often outweigh it.", "The isomer shift is against Ir metal, from the density at the nucleus by a straight line that is fitted to the measured shifts of 7 sites. So few sites make the known error itself unsure, and five of them are complex ions, which we calculated in salts of our own choice."]}, "run_times": {"this_property": ["r²SCAN single point with electric field gradients (12 atoms, 960 k-points, spin-polarised): 98 s on 16 vCPUs (Intel Xeon).", "r²SCAN single point with electric field gradients on a coarser k-mesh as a check (12 atoms, 432 k-points, spin-polarised): 91 s on 4 vCPUs (Intel Xeon).", "r²SCAN single point (12 atoms, 640 k-points, spin-polarised): 77 s on 16 vCPUs (AMD EPYC).", "Together these used 53 vCPU-minutes."]}}